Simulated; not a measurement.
{"formula": "Li4Pu3AsS8", "space_group": "R-3m", "property": "orbital make-up of the electronic states", "method": {"name": "r²SCAN, with Löwdin's projections of the states", "program": "our DFT code", "known_error": "In our tests on 61 crystals, our DFT code and VASP agreed within 0.05 eV on a centre and 1 point on a share nine times in ten, but another choice of orbitals often changes a share by 10 to 60% of itself, and typically moves a centre by 0.1 eV, or by 0.3 for an early metal's d and 0.7 for a metal's p."}, "notes": ["Our DFT code projects the states on free atoms' orbitals, made orthogonal by Löwdin's method, and our own script averages over energy, so counts and shares are approximate.", "A shell's centre is the mean energy of the middle 80% of its filled states, over all its element's atoms, and its marks are the means around their 10% and 90% points. Its count includes its share of the bonds, so a formally empty shell has one too.", "Energies are from the valence-band top, and states are counted down to −12 eV, or −17 for Pu 6d, As 4s, As 4p and S 3p. A shell may have gaps between its marks, so its centre is a mean and needn't be a level. Weight in a distant band can pull a mark far out, and the centre too.", "In reality the 5f states of Pu are much changed by spin–orbit coupling and by correlation, which are left out, so their figures are only a rough guide.", "The shares of the highest filled and the lowest empty state are means over any states that are degenerate with them. Those within 0.3 eV can differ, since a flatter band nearby can outweigh that state.", "The rest of the states lies in shells that aren't named, such as most elements' outer s, or in no orbital, as between the atoms. Most metals' empty p shells aren't projected on, so their neighbours' counts and shares take in part of that weight.", "The d shell of Pu is wide enough to take in part of the neighbours' states, so its weight in the filled states can be too high.", "The remaining notes are on the crystal's structure and ground state.", "A partly filled 5f shell has several states in r²SCAN, and a calculation can end in one that is up to 0.1 eV per atom above the lowest, with another gap and another ranking of the magnetic orders.", "r²SCAN puts the filled 5f levels of plutonium too high and the empty ones too low, so the real gap may be much wider than r²SCAN's.", "With spin–orbit coupling a gap in r²SCAN is usually too narrow, so it needn't be nearer the real one than the gap without.", "r²SCAN can choose the wrong magnetic order, or give one to a crystal that really has none."], "caution": "The crystal's structure or ground state is in some doubt; see the notes after the results.", "values": {"filled_shells": {"Pu 6d": {"electrons_per_atom": 2.1, "centre_eV": null, "lower_mark_eV": null, "upper_mark_eV": -2.2}, "Pu 5f": {"electrons_per_atom": 5.3, "centre_eV": -0.71, "lower_mark_eV": -2.3, "upper_mark_eV": -0.1}, "As 4s": {"electrons_per_atom": 1.9, "centre_eV": -10.46, "lower_mark_eV": -14.4, "upper_mark_eV": -1.9}, "As 4p": {"electrons_per_atom": 2.4, "centre_eV": null, "lower_mark_eV": null, "upper_mark_eV": -3.4}, "S 3p": {"electrons_per_atom": 4.7, "centre_eV": -3.1, "lower_mark_eV": -4.8, "upper_mark_eV": -1.9}}, "shares_within_0.3_eV_of_the_valence_band_top_percent": {"Pu 5f": 94, "S 3p": 4, "Pu 6d": 1, "the rest": 1}, "shares_within_0.3_eV_of_the_conduction_band_bottom_percent": {"Pu 5f": 83, "S 3p": 7, "Pu 6d": 5, "As 4p": 2, "the rest": 3}, "shares_of_the_highest_filled_state_percent": {"Pu 5f": 96, "S 3p": 3, "the rest": 1}, "shares_of_the_lowest_empty_state_percent": {"Pu 5f": 83, "Pu 6d": 12, "S 3p": 3, "the rest": 2}, "other_spins_edge_below_the_valence_band_top_eV": 1.22, "other_spins_edge_above_the_conduction_band_bottom_eV": 0.14, "top_and_bottom_have_opposite_spins": false}, "structure": {"cell": {"a": 7.891, "c": 18.364}, "sites": [["Li", "3a", 0, 0, 0], ["Li", "9e", 0.5, 0, 0], ["Pu", "9d", 0.5, 0, 0.5], ["As", "3b", 0, 0, 0.5], ["S", "6c", 0, 0, 0.2518], ["S", "18h", 0.1583, 0.8417, 0.5822]], "relaxed_in": "r²SCAN", "starting_structure": "a calculated one from the Alexandria database"}, "ground_state": {"method": "r²SCAN", "program": "our DFT code", "energy_above_hull_meV_per_atom": 56, "magnetic_order": "ferromagnetic", "kind_of_order_is_decided_in_this_method": false}, "notes_on_the_results": {"notes": ["Part of Pu 6d lies far down, among the s bands, which pull its lower mark down to −13.0 eV, and can pull its centre too, which comes out at −5.38 eV, so neither is given as a value.", "Part of As 4p lies far down, among the s bands, which pull its lower mark down to −11.5 eV, and can pull its centre too, which comes out at −5.47 eV, so neither is given as a value.", "The remaining notes are on the crystal's structure and ground state.", "The ground state's moments on plutonium are the spins alone, without the orbital moments that spin–orbit coupling brings. The real moments on plutonium, and their order, may be quite different, or they may vanish.", "The magnetic order is undecided, since the lowest states are too close to rank with confidence."]}, "run_times": {"this_property": ["Our DFT code, r²SCAN single point with density of states (16 atoms, 5×5×5 k-mesh, 9×9×9 k-mesh for the density of states, spin-polarised): 91 s on 16 vCPUs (Intel Xeon)."]}}